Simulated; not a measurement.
{"series": "on hydroxylated α-Al₂O₃(0001), with 15.3 bridging OH per nm²: MMe₄ binds at O–H and loses Me as CH₄", "what_changes": "the central atom M", "about": "These values are gathered from the members' own records, and the series may have further members that aren't given here. A pair of members is compared in the methods that have both. The methods disagree on it if two put it in opposite orders, each by more than any stated margin, and it's otherwise too close to tell if one is within that margin. Signs are counted likewise. A percentage is null where the mean size is within the margin. Agreement between methods doesn't show that they're right.", "quantities": [{"quantity": "the barrier from the lowest earlier minimum on the surface to the saddle, in eV", "methods_and_checks": ["Plane-wave PAW DFT on slabs in VASP 6.6.1, with no zero-point terms. A learned potential proposed the structures, r²SCAN+rVV10 converged them, and any other method is a single point on those. This sort of step missed our check against measurements. Against 4 measured apparent activation energies, of silanes with silica's OH and of water with Al–CH₃, with zero-point terms added, r²SCAN+rVV10 was off by 0.27 eV on average (31% of their mean size), and too low in 2. On the same structures the error was 0.26 eV (30%) in HSE06-D3(BJ), 0.28 eV (33%) in rev-vdW-DF2, 0.48 eV (56%) in RPBE. Of 5 differences over 0.3 eV between those cases, r²SCAN+rVV10 had the right sign in 3, and was off by 0.45 eV (55%) on average. One reference was measured in supercritical CO₂, and one is our slope through two measured rates. No barrier of a metal precursor, or on a nitride, was checked. As a rough test of energies, one molecule's ligand exchanges in r²SCAN+rVV10 released this share of a whole cycle's measured heat, which includes the film's condensation: 72% for Al₂O₃. These checks, and any counts of repeated searches, are from calculations in our DFT code, another code. On our DFT code's structures for 81 cases, VASP's barriers and energies differed from that code's by a mean 0.016 eV in r²SCAN+rVV10 (1.4% of their mean size), by 0.009 eV or less in HSE06-D3(BJ) and RPBE (under 1%), and by 0.031 eV in rev-vdW-DF2 (3%). In the 38 quickest of 64 cases that were repeated whole, r²SCAN+rVV10's values differed by a median 0.013 eV (1%). But three of those searches ended with another path or site, and had values up to fourfold, or 1.5 eV, apart. RPBE has no dispersion term, so can put a state that dispersion binds, as it does a large adsorbed molecule, far too high. The methods' agreement is therefore also counted without it."], "members": [{"member": "Ge", "r²SCAN+rVV10": 2.49, "HSE06-D3(BJ)": 2.56, "rev-vdW-DF2": 2.45, "RPBE": 3.21}, {"member": "Si", "r²SCAN+rVV10": 2.36, "HSE06-D3(BJ)": 2.37, "rev-vdW-DF2": 2.29, "RPBE": 3.14}, {"member": "Sn", "r²SCAN+rVV10": 1.79, "HSE06-D3(BJ)": 1.89, "rev-vdW-DF2": 1.78, "RPBE": 2.51}], "agreement": {"margin": 0.03, "all methods but RPBE": {"on_each_member's_sign": {"agree": 3, "disagree": 0}, "on_each_pair's_order": {"agree": 3, "disagree": 0}}, "all methods": {"on_each_member's_sign": {"agree": 3, "disagree": 0}, "on_each_pair's_order": {"agree": 3, "disagree": 0}}, "HSE06-D3(BJ) against r²SCAN+rVV10": {"on_each_member's_sign": {"agree": 3, "disagree": 0}, "on_each_pair's_order": {"agree": 3, "disagree": 0}, "mean_difference": 0.06, "mean_absolute_difference_as_percent_of_the_mean_size": 2.7, "mean_absolute_difference_in_changes_between_members_as_percent_of_their_mean_size": 12.9}, "rev-vdW-DF2 against r²SCAN+rVV10": {"on_each_member's_sign": {"agree": 3, "disagree": 0}, "on_each_pair's_order": {"agree": 3, "disagree": 0}, "mean_difference": -0.04, "mean_absolute_difference_as_percent_of_the_mean_size": 1.8, "mean_absolute_difference_in_changes_between_members_as_percent_of_their_mean_size": 8.6}, "RPBE against r²SCAN+rVV10": {"on_each_member's_sign": {"agree": 3, "disagree": 0}, "on_each_pair's_order": {"agree": 3, "disagree": 0}, "mean_difference": 0.74, "mean_absolute_difference_as_percent_of_the_mean_size": 33.4, "mean_absolute_difference_in_changes_between_members_as_percent_of_their_mean_size": 8.6}}}, {"quantity": "the largest rise on the whole way from the reactants to the products, any desorption included, in eV", "methods_and_checks": ["Plane-wave PAW DFT on slabs in VASP 6.6.1, with no zero-point terms. A learned potential proposed the structures, r²SCAN+rVV10 converged them, and any other method is a single point on those. This sort of step missed our check against measurements. Against 4 measured apparent activation energies, of silanes with silica's OH and of water with Al–CH₃, with zero-point terms added, r²SCAN+rVV10 was off by 0.27 eV on average (31% of their mean size), and too low in 2. On the same structures the error was 0.26 eV (30%) in HSE06-D3(BJ), 0.28 eV (33%) in rev-vdW-DF2, 0.48 eV (56%) in RPBE. Of 5 differences over 0.3 eV between those cases, r²SCAN+rVV10 had the right sign in 3, and was off by 0.45 eV (55%) on average. One reference was measured in supercritical CO₂, and one is our slope through two measured rates. No barrier of a metal precursor, or on a nitride, was checked. As a rough test of energies, one molecule's ligand exchanges in r²SCAN+rVV10 released this share of a whole cycle's measured heat, which includes the film's condensation: 72% for Al₂O₃. These checks, and any counts of repeated searches, are from calculations in our DFT code, another code. On our DFT code's structures for 81 cases, VASP's barriers and energies differed from that code's by a mean 0.016 eV in r²SCAN+rVV10 (1.4% of their mean size), by 0.009 eV or less in HSE06-D3(BJ) and RPBE (under 1%), and by 0.031 eV in rev-vdW-DF2 (3%). In the 38 quickest of 64 cases that were repeated whole, r²SCAN+rVV10's values differed by a median 0.013 eV (1%). But three of those searches ended with another path or site, and had values up to fourfold, or 1.5 eV, apart. RPBE has no dispersion term, so can put a state that dispersion binds, as it does a large adsorbed molecule, far too high. The methods' agreement is therefore also counted without it."], "members": [{"member": "Ge", "r²SCAN+rVV10": 2.49, "HSE06-D3(BJ)": 2.56, "rev-vdW-DF2": 2.45, "RPBE": 3.48}, {"member": "Si", "r²SCAN+rVV10": 2.36, "HSE06-D3(BJ)": 2.37, "rev-vdW-DF2": 2.3, "RPBE": 3.36}, {"member": "Sn", "r²SCAN+rVV10": 1.79, "HSE06-D3(BJ)": 1.89, "rev-vdW-DF2": 1.78, "RPBE": 2.82}], "agreement": {"margin": 0.03, "all methods but RPBE": {"on_each_member's_sign": {"agree": 3, "disagree": 0}, "on_each_pair's_order": {"agree": 3, "disagree": 0}}, "all methods": {"on_each_member's_sign": {"agree": 3, "disagree": 0}, "on_each_pair's_order": {"agree": 3, "disagree": 0}}, "HSE06-D3(BJ) against r²SCAN+rVV10": {"on_each_member's_sign": {"agree": 3, "disagree": 0}, "on_each_pair's_order": {"agree": 3, "disagree": 0}, "mean_difference": 0.06, "mean_absolute_difference_as_percent_of_the_mean_size": 2.7, "mean_absolute_difference_in_changes_between_members_as_percent_of_their_mean_size": 12.9}, "rev-vdW-DF2 against r²SCAN+rVV10": {"on_each_member's_sign": {"agree": 3, "disagree": 0}, "on_each_pair's_order": {"agree": 3, "disagree": 0}, "mean_difference": -0.0367, "mean_absolute_difference_as_percent_of_the_mean_size": 1.7, "mean_absolute_difference_in_changes_between_members_as_percent_of_their_mean_size": 7.1}, "RPBE against r²SCAN+rVV10": {"on_each_member's_sign": {"agree": 3, "disagree": 0}, "on_each_pair's_order": {"agree": 3, "disagree": 0}, "mean_difference": 1.01, "mean_absolute_difference_as_percent_of_the_mean_size": 45.5, "mean_absolute_difference_in_changes_between_members_as_percent_of_their_mean_size": 5.7}}}, {"quantity": "the saddle's energy from the gas, in eV", "methods_and_checks": ["Plane-wave PAW DFT on slabs in VASP 6.6.1, with no zero-point terms. A learned potential proposed the structures, r²SCAN+rVV10 converged them, and any other method is a single point on those. This sort of step missed our check against measurements. Against 4 measured apparent activation energies, of silanes with silica's OH and of water with Al–CH₃, with zero-point terms added, r²SCAN+rVV10 was off by 0.27 eV on average (31% of their mean size), and too low in 2. On the same structures the error was 0.26 eV (30%) in HSE06-D3(BJ), 0.28 eV (33%) in rev-vdW-DF2, 0.48 eV (56%) in RPBE. Of 5 differences over 0.3 eV between those cases, r²SCAN+rVV10 had the right sign in 3, and was off by 0.45 eV (55%) on average. One reference was measured in supercritical CO₂, and one is our slope through two measured rates. No barrier of a metal precursor, or on a nitride, was checked. As a rough test of energies, one molecule's ligand exchanges in r²SCAN+rVV10 released this share of a whole cycle's measured heat, which includes the film's condensation: 72% for Al₂O₃. These checks, and any counts of repeated searches, are from calculations in our DFT code, another code. On our DFT code's structures for 81 cases, VASP's barriers and energies differed from that code's by a mean 0.016 eV in r²SCAN+rVV10 (1.4% of their mean size), by 0.009 eV or less in HSE06-D3(BJ) and RPBE (under 1%), and by 0.031 eV in rev-vdW-DF2 (3%). In the 38 quickest of 64 cases that were repeated whole, r²SCAN+rVV10's values differed by a median 0.013 eV (1%). But three of those searches ended with another path or site, and had values up to fourfold, or 1.5 eV, apart. RPBE has no dispersion term, so can put a state that dispersion binds, as it does a large adsorbed molecule, far too high. The methods' agreement is therefore also counted without it."], "members": [{"member": "Ge", "r²SCAN+rVV10": 2.03, "HSE06-D3(BJ)": 2.02, "rev-vdW-DF2": 2.05, "RPBE": 3.48}, {"member": "Si", "r²SCAN+rVV10": 1.92, "HSE06-D3(BJ)": 1.84, "rev-vdW-DF2": 1.89, "RPBE": 3.36}, {"member": "Sn", "r²SCAN+rVV10": 1.28, "HSE06-D3(BJ)": 1.27, "rev-vdW-DF2": 1.33, "RPBE": 2.82}], "agreement": {"margin": 0.03, "all methods but RPBE": {"on_each_member's_sign": {"agree": 3, "disagree": 0}, "on_each_pair's_order": {"agree": 3, "disagree": 0}}, "all methods": {"on_each_member's_sign": {"agree": 3, "disagree": 0}, "on_each_pair's_order": {"agree": 3, "disagree": 0}}, "HSE06-D3(BJ) against r²SCAN+rVV10": {"on_each_member's_sign": {"agree": 3, "disagree": 0}, "on_each_pair's_order": {"agree": 3, "disagree": 0}, "mean_difference": -0.0333, "mean_absolute_difference_as_percent_of_the_mean_size": 1.9, "mean_absolute_difference_in_changes_between_members_as_percent_of_their_mean_size": 9.3}, "rev-vdW-DF2 against r²SCAN+rVV10": {"on_each_member's_sign": {"agree": 3, "disagree": 0}, "on_each_pair's_order": {"agree": 3, "disagree": 0}, "mean_difference": 0.0133, "mean_absolute_difference_as_percent_of_the_mean_size": 1.9, "mean_absolute_difference_in_changes_between_members_as_percent_of_their_mean_size": 10.7}, "RPBE against r²SCAN+rVV10": {"on_each_member's_sign": {"agree": 3, "disagree": 0}, "on_each_pair's_order": {"agree": 3, "disagree": 0}, "mean_difference": 1.48, "mean_absolute_difference_as_percent_of_the_mean_size": 84.7, "mean_absolute_difference_in_changes_between_members_as_percent_of_their_mean_size": 13.3}}}, {"quantity": "the adsorption energy, in eV", "methods_and_checks": ["Plane-wave PAW DFT on slabs in VASP 6.6.1, with no zero-point terms. A learned potential proposed the structures, r²SCAN+rVV10 converged them, and any other method is a single point on those. This sort of step missed our check against measurements. Against 4 measured apparent activation energies, of silanes with silica's OH and of water with Al–CH₃, with zero-point terms added, r²SCAN+rVV10 was off by 0.27 eV on average (31% of their mean size), and too low in 2. On the same structures the error was 0.26 eV (30%) in HSE06-D3(BJ), 0.28 eV (33%) in rev-vdW-DF2, 0.48 eV (56%) in RPBE. Of 5 differences over 0.3 eV between those cases, r²SCAN+rVV10 had the right sign in 3, and was off by 0.45 eV (55%) on average. One reference was measured in supercritical CO₂, and one is our slope through two measured rates. No barrier of a metal precursor, or on a nitride, was checked. As a rough test of energies, one molecule's ligand exchanges in r²SCAN+rVV10 released this share of a whole cycle's measured heat, which includes the film's condensation: 72% for Al₂O₃. These checks, and any counts of repeated searches, are from calculations in our DFT code, another code. On our DFT code's structures for 81 cases, VASP's barriers and energies differed from that code's by a mean 0.016 eV in r²SCAN+rVV10 (1.4% of their mean size), by 0.009 eV or less in HSE06-D3(BJ) and RPBE (under 1%), and by 0.031 eV in rev-vdW-DF2 (3%). In the 38 quickest of 64 cases that were repeated whole, r²SCAN+rVV10's values differed by a median 0.013 eV (1%). But three of those searches ended with another path or site, and had values up to fourfold, or 1.5 eV, apart. RPBE has no dispersion term, so can put a state that dispersion binds, as it does a large adsorbed molecule, far too high. The methods' agreement is therefore also counted without it."], "members": [{"member": "Ge", "r²SCAN+rVV10": -0.46, "HSE06-D3(BJ)": -0.55, "rev-vdW-DF2": -0.4, "RPBE": 0.27}, {"member": "Si", "r²SCAN+rVV10": -0.44, "HSE06-D3(BJ)": -0.53, "rev-vdW-DF2": -0.4, "RPBE": 0.22}, {"member": "Sn", "r²SCAN+rVV10": -0.52, "HSE06-D3(BJ)": -0.62, "rev-vdW-DF2": -0.45, "RPBE": 0.31}], "agreement": {"margin": 0.03, "all methods but RPBE": {"on_each_member's_sign": {"agree": 3, "disagree": 0}, "on_each_pair's_order": {"agree": 2, "disagree": 0, "too_close_to_tell": 1}}, "all methods": {"on_each_member's_sign": {"agree": 0, "disagree": 3}, "on_each_pair's_order": {"agree": 0, "disagree": 2, "too_close_to_tell": 1}}, "HSE06-D3(BJ) against r²SCAN+rVV10": {"on_each_member's_sign": {"agree": 3, "disagree": 0}, "on_each_pair's_order": {"agree": 2, "disagree": 0, "too_close_to_tell": 1}, "mean_difference": -0.0933, "mean_absolute_difference_as_percent_of_the_mean_size": 19.7, "mean_absolute_difference_in_changes_between_members_as_percent_of_their_mean_size": 12.5}, "rev-vdW-DF2 against r²SCAN+rVV10": {"on_each_member's_sign": {"agree": 3, "disagree": 0}, "on_each_pair's_order": {"agree": 2, "disagree": 0, "too_close_to_tell": 1}, "mean_difference": 0.0567, "mean_absolute_difference_as_percent_of_the_mean_size": 12.0, "mean_absolute_difference_in_changes_between_members_as_percent_of_their_mean_size": 37.5}, "RPBE against r²SCAN+rVV10": {"on_each_member's_sign": {"agree": 0, "disagree": 3}, "on_each_pair's_order": {"agree": 0, "disagree": 2, "too_close_to_tell": 1}, "mean_difference": 0.74, "mean_absolute_difference_as_percent_of_the_mean_size": 156.3, "mean_absolute_difference_in_changes_between_members_as_percent_of_their_mean_size": 212.5}}}, {"quantity": "the reaction energy, in eV", "methods_and_checks": ["Plane-wave PAW DFT on slabs in VASP 6.6.1, with no zero-point terms. A learned potential proposed the structures, r²SCAN+rVV10 converged them, and any other method is a single point on those. This sort of step missed our check against measurements. Against 4 measured apparent activation energies, of silanes with silica's OH and of water with Al–CH₃, with zero-point terms added, r²SCAN+rVV10 was off by 0.27 eV on average (31% of their mean size), and too low in 2. On the same structures the error was 0.26 eV (30%) in HSE06-D3(BJ), 0.28 eV (33%) in rev-vdW-DF2, 0.48 eV (56%) in RPBE. Of 5 differences over 0.3 eV between those cases, r²SCAN+rVV10 had the right sign in 3, and was off by 0.45 eV (55%) on average. One reference was measured in supercritical CO₂, and one is our slope through two measured rates. No barrier of a metal precursor, or on a nitride, was checked. As a rough test of energies, one molecule's ligand exchanges in r²SCAN+rVV10 released this share of a whole cycle's measured heat, which includes the film's condensation: 72% for Al₂O₃. These checks, and any counts of repeated searches, are from calculations in our DFT code, another code. On our DFT code's structures for 81 cases, VASP's barriers and energies differed from that code's by a mean 0.016 eV in r²SCAN+rVV10 (1.4% of their mean size), by 0.009 eV or less in HSE06-D3(BJ) and RPBE (under 1%), and by 0.031 eV in rev-vdW-DF2 (3%). In the 38 quickest of 64 cases that were repeated whole, r²SCAN+rVV10's values differed by a median 0.013 eV (1%). But three of those searches ended with another path or site, and had values up to fourfold, or 1.5 eV, apart. RPBE has no dispersion term, so can put a state that dispersion binds, as it does a large adsorbed molecule, far too high. The methods' agreement is therefore also counted without it."], "members": [{"member": "Ge", "r²SCAN+rVV10": -0.72, "HSE06-D3(BJ)": -0.77, "rev-vdW-DF2": -0.62, "RPBE": 0.33}, {"member": "Si", "r²SCAN+rVV10": -1.2, "HSE06-D3(BJ)": -1.24, "rev-vdW-DF2": -1.08, "RPBE": -0.14}, {"member": "Sn", "r²SCAN+rVV10": -1.03, "HSE06-D3(BJ)": -1.07, "rev-vdW-DF2": -0.92, "RPBE": 0.07}], "agreement": {"margin": 0.03, "all methods but RPBE": {"on_each_member's_sign": {"agree": 3, "disagree": 0}, "on_each_pair's_order": {"agree": 3, "disagree": 0}}, "all methods": {"on_each_member's_sign": {"agree": 1, "disagree": 2}, "on_each_pair's_order": {"agree": 3, "disagree": 0}}, "HSE06-D3(BJ) against r²SCAN+rVV10": {"on_each_member's_sign": {"agree": 3, "disagree": 0}, "on_each_pair's_order": {"agree": 3, "disagree": 0}, "mean_difference": -0.0433, "mean_absolute_difference_as_percent_of_the_mean_size": 4.4, "mean_absolute_difference_in_changes_between_members_as_percent_of_their_mean_size": 2.1}, "rev-vdW-DF2 against r²SCAN+rVV10": {"on_each_member's_sign": {"agree": 3, "disagree": 0}, "on_each_pair's_order": {"agree": 3, "disagree": 0}, "mean_difference": 0.11, "mean_absolute_difference_as_percent_of_the_mean_size": 11.2, "mean_absolute_difference_in_changes_between_members_as_percent_of_their_mean_size": 4.2}, "RPBE against r²SCAN+rVV10": {"on_each_member's_sign": {"agree": 1, "disagree": 2}, "on_each_pair's_order": {"agree": 3, "disagree": 0}, "mean_difference": 1.07, "mean_absolute_difference_as_percent_of_the_mean_size": 108.8, "mean_absolute_difference_in_changes_between_members_as_percent_of_their_mean_size": 10.4}}}]}